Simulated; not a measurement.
{"formula": "MnN", "space_group": "Pmmn", "property": "magnetic moments under pressure", "method": {"name": "r²SCAN, from cells of slightly less and more volume with the shape and atoms relaxed, at 0 K", "program": "dft", "known_error": "In our tests of r²SCAN on three strongly magnetic metals, the net moment's fall with pressure was within 12% of the measured one in two of them, but three times too small in YFe₂, and in 29 crystals whose d ln m/d ln V was 1 or more, another meta-GGA found no magnetic order in half, and typically differed by a factor of two in the rest."}, "notes": ["r²SCAN can give V, Cr or Mn moments that are too large, or that the real metal lacks, and may then make it far too soft. In one test, on ten metals in which a third or more of the atoms were of those elements and had at least 1 μB, three bulk moduli were 24 to 43% below the measured ones, and the rest within 18%.", "The remaining notes are on the crystal's structure and ground state.", "r²SCAN can give a metal moments that are too large, or that the real one lacks, and can choose the wrong order.", "r²SCAN's large moments on Mn made several metals' volumes over 5% too large in our tests."], "values": {"log_moment_slope_with_log_volume": 0.53, "hydrostatic_bulk_modulus_GPa": 87.8}, "measured": ["Measured on MnN (I4/mmm): bulk modulus 173 GPa (powder, X-ray diffraction in a diamond anvil cell)."], "structure": {"origin_choice": 2, "cell": {"a": 3.477, "b": 9.763, "c": 4.124}, "sites": [["Mn", "2a", 0.25, 0.25, 0.0559], ["Mn", "4e", 0.25, 0.6, 0.4684], ["N", "2b", 0.25, 0.75, 0.1924], ["N", "4e", 0.25, 0.0878, 0.3491]], "relaxed_in": "r²SCAN", "starting_structure": "a calculated one from the Alexandria database"}, "ground_state": {"method": "r²SCAN", "program": "dft", "energy_above_hull_meV_per_atom": 174, "magnetic_order": "antiferromagnetic"}, "notes_on_the_results": {"notes": ["With 2% less and more volume (steps of 0.02 in ln V), and the shape and atoms relaxed, in the same magnetic order, the pressure changes by +1.80 and −1.71 GPa, which is a bulk modulus of 87.8 GPa. Each 1% of volume changes a by −0.02%, b by 0.11% and c by 0.91%.", "The integral of the spin density's size, which is 1.73 μB per atom, changes by −1.04% when squeezed and by +1.07% when stretched, so d ln m/d ln V is 0.53.", "The remaining notes are on the crystal's structure and ground state.", "The crystal lies 174 meV per atom above another structure of this formula, one from the Materials Project in space group Fm-3m."]}, "run_times": {"this_property": ["r²SCAN relaxation in a fixed cell, 6 runs (12 atoms, 648 k-points, spin-polarised): from 37 s (3 steps) to 77 s (5 steps) on 16 vCPUs (AMD EPYC), summing to 5.3 min."]}}